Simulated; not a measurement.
{"series": "Core levels after a step on α-cristobalite SiO₂(101) with 4.9 single silanols per nm²: first a precursor of Zr binds at O–H and loses NMe₂ as HNMe₂; and in this step O₃ enters a C–H bond of the grafted group's NMe₂", "what_changes": "the rest of the precursor", "about": "These values are gathered from the members' own records, and the series may have further members that aren't given here. A pair of members is compared in the methods that have both. The methods disagree on it if two put it in opposite orders, each by more than any stated margin, and it's otherwise too close to tell if one is within that margin. Signs are counted likewise. A percentage is null where the mean size is within the margin. Agreement between methods doesn't show that they're right.", "quantities": [{"quantity": "Zr 3d5/2 binding energy from the clean face's vacuum level, in eV", "methods_and_checks": ["Plane-wave PAW DFT in VASP 6.6.1, as the difference of total energies with and without a core hole, corrected on a surface for the hole's periodic images. Each functional takes the same structure, which r²SCAN+rVV10 in our DFT code relaxed, mostly from a learned potential's proposal. Each element's binding energies are tied to one measured line, so the functionals' agreement on their size shows little, and it's their changes between members that test them. The runs have a frozen core, and on our test molecules r²SCAN's 2p shifts of Al, Si, P and S were on average 6 to 7% larger than all-electron PySCF's, by up to 0.6 eV, and some metals' were off by as large a share or more. A small shift whose initial- and final-state parts nearly cancel can be off by a larger one. A member with unlike atoms of an element gives the sort that its note names. Unless the quantity names an element, that atom can be of another element from one member to the next, as the one that binds comes first. Outside metals each face has its own zero, its vacuum level, so a change of binding energy between faces includes that of their potentials, and spectra wouldn't show it as it stands. Members can differ in their site and coverage, and their own records have the known errors."], "members": [{"member": "Zr(NMe₂)₄", "note": "3d5/2 of Zr in C6H18N3O3Zr, bonded to 3 N, and to 2 O of the surface; its own record has a doubt; its sort is unchecked against measurements", "r²SCAN": 186.45, "HSE06": 186.47, "PBEsol": 186.12}, {"member": "ZrCp(NMe₂)₃", "note": "3d5/2 of Zr in C9H17N2O3Zr, bonded to 2 N and 5 C, and to O of the surface; its sort is unchecked against measurements", "r²SCAN": 186.67, "HSE06": 186.63, "PBEsol": 186.36}], "agreement": {"margin": 0.1, "all methods": {"on_each_member's_sign": {"agree": 2, "disagree": 0}, "on_each_pair's_order": {"agree": 1, "disagree": 0}}, "HSE06 against r²SCAN": {"on_each_member's_sign": {"agree": 2, "disagree": 0}, "on_each_pair's_order": {"agree": 1, "disagree": 0}, "mean_difference": -0.01, "mean_absolute_difference_as_percent_of_the_mean_size": 0.0, "mean_absolute_difference_in_changes_between_members_as_percent_of_their_mean_size": 27.3}, "PBEsol against r²SCAN": {"on_each_member's_sign": {"agree": 2, "disagree": 0}, "on_each_pair's_order": {"agree": 1, "disagree": 0}, "mean_difference": -0.32, "mean_absolute_difference_as_percent_of_the_mean_size": 0.2, "mean_absolute_difference_in_changes_between_members_as_percent_of_their_mean_size": 9.1}}}, {"quantity": "O 1s binding energy from the clean face's vacuum level, in eV", "methods_and_checks": ["Plane-wave PAW DFT in VASP 6.6.1, as the difference of total energies with and without a core hole, corrected on a surface for the hole's periodic images. Each functional takes the same structure, which r²SCAN+rVV10 in our DFT code relaxed, mostly from a learned potential's proposal. Each element's binding energies are tied to one measured line, so the functionals' agreement on their size shows little, and it's their changes between members that test them. The runs have a frozen core, and on our test molecules r²SCAN's 2p shifts of Al, Si, P and S were on average 6 to 7% larger than all-electron PySCF's, by up to 0.6 eV, and some metals' were off by as large a share or more. A small shift whose initial- and final-state parts nearly cancel can be off by a larger one. A member with unlike atoms of an element gives the sort that its note names. Unless the quantity names an element, that atom can be of another element from one member to the next, as the one that binds comes first. Outside metals each face has its own zero, its vacuum level, so a change of binding energy between faces includes that of their potentials, and spectra wouldn't show it as it stands. Members can differ in their site and coverage, and their own records have the known errors."], "members": [{"member": "Zr(NMe₂)₄", "note": "1s of O in C6H18N3O3Zr, bonded to O and C; its own record has a doubt; its sort is unchecked against measurements. Its energy was slow to settle, probably as electrons drifted into a level that the hole pulls down, so every functional's value may include some or all of that transfer.", "HSE06": 539.02, "PBEsol": 538.89}, {"member": "ZrCp(NMe₂)₃", "note": "1s of O in C9H17N2O3Zr, bonded to 2 O; its own record has a doubt; its sort is unchecked against measurements. Its energy was slow to settle, probably as electrons drifted into a level that the hole pulls down, so every functional's value may include some or all of that transfer.", "r²SCAN": 540.67, "HSE06": 540.84, "PBEsol": 540.73}]}, {"quantity": "N 1s binding energy from the clean face's vacuum level, in eV", "methods_and_checks": ["Plane-wave PAW DFT in VASP 6.6.1, as the difference of total energies with and without a core hole, corrected on a surface for the hole's periodic images. Each functional takes the same structure, which r²SCAN+rVV10 in our DFT code relaxed, mostly from a learned potential's proposal. Each element's binding energies are tied to one measured line, so the functionals' agreement on their size shows little, and it's their changes between members that test them. The runs have a frozen core, and on our test molecules r²SCAN's 2p shifts of Al, Si, P and S were on average 6 to 7% larger than all-electron PySCF's, by up to 0.6 eV, and some metals' were off by as large a share or more. A small shift whose initial- and final-state parts nearly cancel can be off by a larger one. A member with unlike atoms of an element gives the sort that its note names. Unless the quantity names an element, that atom can be of another element from one member to the next, as the one that binds comes first. Outside metals each face has its own zero, its vacuum level, so a change of binding energy between faces includes that of their potentials, and spectra wouldn't show it as it stands. Members can differ in their site and coverage, and their own records have the known errors."], "members": [{"member": "Zr(NMe₂)₄", "note": "1s of N in C6H18N3O3Zr, bonded to 2 C and Zr; its own record has a doubt; its sort is unchecked against measurements", "r²SCAN": 403.34, "HSE06": 403.38, "PBEsol": 403.49}, {"member": "ZrCp(NMe₂)₃", "note": "1s of N in C9H17N2O3Zr, bonded to 2 C and Zr; its sort is unchecked against measurements", "r²SCAN": 403.57, "HSE06": 403.64, "PBEsol": 403.74}], "agreement": {"margin": 0.1, "all methods": {"on_each_member's_sign": {"agree": 2, "disagree": 0}, "on_each_pair's_order": {"agree": 1, "disagree": 0}}, "HSE06 against r²SCAN": {"on_each_member's_sign": {"agree": 2, "disagree": 0}, "on_each_pair's_order": {"agree": 1, "disagree": 0}, "mean_difference": 0.055, "mean_absolute_difference_as_percent_of_the_mean_size": 0.0, "mean_absolute_difference_in_changes_between_members_as_percent_of_their_mean_size": 13.0}, "PBEsol against r²SCAN": {"on_each_member's_sign": {"agree": 2, "disagree": 0}, "on_each_pair's_order": {"agree": 1, "disagree": 0}, "mean_difference": 0.16, "mean_absolute_difference_as_percent_of_the_mean_size": 0.0, "mean_absolute_difference_in_changes_between_members_as_percent_of_their_mean_size": 8.7}}}, {"quantity": "C 1s binding energy from the clean face's vacuum level, in eV", "methods_and_checks": ["Plane-wave PAW DFT in VASP 6.6.1, as the difference of total energies with and without a core hole, corrected on a surface for the hole's periodic images. Each functional takes the same structure, which r²SCAN+rVV10 in our DFT code relaxed, mostly from a learned potential's proposal. Each element's binding energies are tied to one measured line, so the functionals' agreement on their size shows little, and it's their changes between members that test them. The runs have a frozen core, and on our test molecules r²SCAN's 2p shifts of Al, Si, P and S were on average 6 to 7% larger than all-electron PySCF's, by up to 0.6 eV, and some metals' were off by as large a share or more. A small shift whose initial- and final-state parts nearly cancel can be off by a larger one. A member with unlike atoms of an element gives the sort that its note names. Unless the quantity names an element, that atom can be of another element from one member to the next, as the one that binds comes first. Outside metals each face has its own zero, its vacuum level, so a change of binding energy between faces includes that of their potentials, and spectra wouldn't show it as it stands. Members can differ in their site and coverage, and their own records have the known errors."], "members": [{"member": "Zr(NMe₂)₄", "note": "1s of C in C6H18N3O3Zr, bonded to 3 H and N; its own record has a doubt; its sort is unchecked against measurements", "r²SCAN": 290.87, "HSE06": 290.89, "PBEsol": 290.83}, {"member": "ZrCp(NMe₂)₃", "note": "1s of C in C9H17N2O3Zr, bonded to 3 H and N; its sort is unchecked against measurements", "r²SCAN": 291.26, "HSE06": 291.29, "PBEsol": 291.2}], "agreement": {"margin": 0.1, "all methods": {"on_each_member's_sign": {"agree": 2, "disagree": 0}, "on_each_pair's_order": {"agree": 1, "disagree": 0}}, "HSE06 against r²SCAN": {"on_each_member's_sign": {"agree": 2, "disagree": 0}, "on_each_pair's_order": {"agree": 1, "disagree": 0}, "mean_difference": 0.025, "mean_absolute_difference_as_percent_of_the_mean_size": 0.0, "mean_absolute_difference_in_changes_between_members_as_percent_of_their_mean_size": 2.6}, "PBEsol against r²SCAN": {"on_each_member's_sign": {"agree": 2, "disagree": 0}, "on_each_pair's_order": {"agree": 1, "disagree": 0}, "mean_difference": -0.05, "mean_absolute_difference_as_percent_of_the_mean_size": 0.0, "mean_absolute_difference_in_changes_between_members_as_percent_of_their_mean_size": 5.1}}}, {"quantity": "shift from the substrate's own line, of a surface atom that the species has changed, in eV", "methods_and_checks": ["Plane-wave PAW DFT in VASP 6.6.1, as the difference of total energies with and without a core hole, corrected on a surface for the hole's periodic images. Each functional takes the same structure, which r²SCAN+rVV10 in our DFT code relaxed, mostly from a learned potential's proposal. Each element's binding energies are tied to one measured line, so the functionals' agreement on their size shows little, and it's their changes between members that test them. The runs have a frozen core, and on our test molecules r²SCAN's 2p shifts of Al, Si, P and S were on average 6 to 7% larger than all-electron PySCF's, by up to 0.6 eV, and some metals' were off by as large a share or more. A small shift whose initial- and final-state parts nearly cancel can be off by a larger one. A member with unlike atoms of an element gives the sort that its note names. Unless the quantity names an element, that atom can be of another element from one member to the next, as the one that binds comes first. Outside metals each face has its own zero, its vacuum level, so a change of binding energy between faces includes that of their potentials, and spectra wouldn't show it as it stands. Members can differ in their site and coverage, and their own records have the known errors."], "members": [{"member": "Zr(NMe₂)₄", "note": "1s of surface O bonded to Si, and to Zr of the species; its own record has a doubt; its sort is unchecked against measurements", "r²SCAN": -1.62, "HSE06": -1.61, "PBEsol": -1.56}, {"member": "ZrCp(NMe₂)₃", "note": "1s of surface O bonded to Si, and to Zr of the species; its sort is unchecked against measurements", "r²SCAN": -1.47, "HSE06": -1.48, "PBEsol": -1.41}], "agreement": {"margin": 0.1, "all methods": {"on_each_member's_sign": {"agree": 2, "disagree": 0}, "on_each_pair's_order": {"agree": 1, "disagree": 0}}, "HSE06 against r²SCAN": {"on_each_member's_sign": {"agree": 2, "disagree": 0}, "on_each_pair's_order": {"agree": 1, "disagree": 0}, "mean_difference": 0.0, "mean_absolute_difference_as_percent_of_the_mean_size": 0.6, "mean_absolute_difference_in_changes_between_members_as_percent_of_their_mean_size": 13.3}, "PBEsol against r²SCAN": {"on_each_member's_sign": {"agree": 2, "disagree": 0}, "on_each_pair's_order": {"agree": 1, "disagree": 0}, "mean_difference": 0.06, "mean_absolute_difference_as_percent_of_the_mean_size": 3.9, "mean_absolute_difference_in_changes_between_members_as_percent_of_their_mean_size": 0.0}}}]}